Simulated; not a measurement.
{"formula": "Ag2MgSnSe4", "space_group": "I-4", "property": "Seebeck coefficient against doping and temperature", "of": {"carriers": "holes"}, "method": {"name": "Boltzmann equation at a constant relaxation time, on HSE06's bands with spin–orbit coupling, as our own script fitted them to its levels and r²SCAN's", "program": "The DFT code and BoltzTraP2 26.3.1", "known_error": "In our tests on 16 doped crystals with gaps under 1 eV in r²SCAN, it missed 66 measured coefficients by 20 μV/K in the median, and nine in ten by under 70."}, "notes": ["BoltzTraP2 interpolated the bands from 147 k-points that symmetry leaves distinct, and misses further points near the edges by about 3 meV.", "Each mass is that of one parabolic band with as many holes and the same conductivity or Seebeck coefficient.", "The values without an axis are for grains of all orientations side by side.", "While one sign of carrier conducts, the coefficient depends on how the relaxation time changes with energy, and not on its length. The second set of values has scattering in proportion to the density of states, which in doped crystals missed measurements by more, nearly always falling short, and sometimes had the wrong sign.", "Doping only moves the Fermi level in the static crystal's bands, which is crude at 10²¹ per cm³. Phonon drag and polarons are left out, and whether the crystal can be so doped or so heated isn't calculated.", "The remaining notes are on the crystal's structure and ground state.", "r²SCAN+rVV10 puts Cu's and Ag's filled d levels too high, so such a compound's gap is typically 0.6 to 1.1 eV too narrow, and can close."], "caution": "Some of these results are doubtful; see the notes after them.", "structure": {"cell": {"a": 6.075, "c": 11.688}, "sites": [["Ag", "2a", 0, 0, 0], ["Ag", "2c", 0, 0.5, 0.25], ["Mg", "2b", 0, 0, 0.5], ["Sn", "2d", 0, 0.5, 0.75], ["Se", "8g", 0.2378, 0.2527, 0.6245]], "relaxed_in": "r²SCAN+rVV10", "starting_structure": "a calculated one from the Alexandria database"}, "values": {"net_doping_per_cm3": [1e+18, 1e+19, 1e+20, 1e+21], "seebeck_coefficient_microvolt_per_K": {"300 K": [458, 271, 135, 56], "600 K": [611, 416, 238, 107], "900 K": [695, 498, 308, 147]}, "seebeck_coefficient_with_scattering_by_density_of_states_microvolt_per_K": {"300 K": [359, 172, 47, 9], "600 K": [488, 293, 123, 27], "900 K": [546, 374, 189, 54]}, "seebeck_coefficient_by_axis_microvolt_per_K": {"a": {"300 K": [484, 294, 144, 53], "600 K": [622, 426, 242, 103], "900 K": [697, 501, 309, 145]}, "c": {"300 K": [431, 244, 119, 61], "600 K": [595, 400, 230, 113], "900 K": [691, 495, 307, 152]}}, "conductivity_over_relaxation_time_1e18_per_ohm_m_s": {"300 K": [0.04, 0.38, 3.1, 23], "600 K": [0.03, 0.29, 2.7, 21], "900 K": [0.024, 0.24, 2.3, 19]}, "conductivity_over_relaxation_time_by_axis_1e18_per_ohm_m_s": {"a": {"300 K": [0.031, 0.31, 2.9, 22], "600 K": [0.027, 0.27, 2.6, 20], "900 K": [0.022, 0.22, 2.2, 18]}, "c": {"300 K": [0.058, 0.53, 3.5, 25], "600 K": [0.035, 0.34, 3.0, 23], "900 K": [0.027, 0.27, 2.5, 21]}}, "undoped_seebeck_coefficient_microvolt_per_K": {"900 K": -526}, "undoped_seebeck_coefficient_with_scattering_by_density_of_states_microvolt_per_K": {"900 K": -710}, "undoped_seebeck_coefficient_by_axis_microvolt_per_K": {"a": {"900 K": -539}, "c": {"900 K": -502}}, "undoped_conductivity_over_relaxation_time_1e18_per_ohm_m_s": {"900 K": 0.0019}, "undoped_conductivity_over_relaxation_time_by_axis_1e18_per_ohm_m_s": {"a": {"900 K": 0.0018}, "c": {"900 K": 0.0019}}, "undoped_carriers_of_each_sign_per_cm3": {"900 K": 1.1e+16}, "fermi_level_below_the_valence_band_top_eV": {"300 K": [-0.07, -0.01, 0.08, 0.25], "600 K": [-0.22, -0.1, 0.03, 0.22], "900 K": [-0.4, -0.22, -0.04, 0.19]}, "conductivity_mass_in_electron_masses": {"300 K": [0.7, 0.73, 0.9, 1.2], "600 K": [0.95, 0.96, 1.0, 1.3], "900 K": [1.2, 1.2, 1.2, 1.5]}, "seebeck_mass_in_electron_masses": {"300 K": [0.76, 0.81, 1.1, 1.9], "600 K": [1.2, 1.3, 1.4, 1.9], "900 K": [1.6, 1.6, 1.7, 2.0]}, "highest_power_factor_over_relaxation_time_1e10_W_per_m_K2_s": {"300 K": 7.9, "600 K": 24, "900 K": 40}, "doping_at_that_power_factor_per_cm3": {"300 K": 5e+20, "600 K": 8e+20, "900 K": 1e+21}, "seebeck_coefficient_at_that_power_factor_microvolt_per_K": {"300 K": 79, "600 K": 118, "900 K": 147}, "with_a_coefficient_of_at_least_100_microvolt_per_K": {"highest_power_factor_over_relaxation_time_1e10_W_per_m_K2_s": {"300 K": 7.3}, "doping_at_that_power_factor_per_cm3": {"300 K": 3e+20}, "seebeck_coefficient_at_that_power_factor_microvolt_per_K": {"300 K": 100}}, "gap_of_these_bands_eV": 1.27}, "ground_state": {"method": "r²SCAN+rVV10", "program": "dft", "energy_above_hull_meV_per_atom": 19, "magnetic_order": "none"}, "notes_on_the_results": {"notes": ["The bands are r²SCAN's, corrected by a fit to HSE06's own levels at 35 k-points. Near the edges the fit misses a point that is left out of it by about 3 meV, on average.", "The bands have a gap of 1.27 eV, against a gap of 0.73 eV in r²SCAN with spin–orbit coupling.", "Within 0.3 eV of their top, the valence bands have maxima at Γ (one valley) and at Γ (one valley, 0.14 eV lower).", "At 900 K and light doping, the undoped crystal's own electrons and holes shrink the second set's values, which then hang on the gap.", "The undoped values hang on the gap, and the coefficient above all on the assumption that electrons and holes have the same relaxation time. At 900 K they hold only for a perfect crystal, since a real one's defects can outnumber so few carriers. At 300 and 600 K the gap is too wide for the sums to give them.", "The highest power factor is sought among the dopings of 10¹⁷ to 10²¹ per cm³ that give the coefficient the carriers' own sign, and leave the Fermi level within 0.5 eV of the gap. At 900 K it is still rising at one of those limits. At 300 K its coefficient is under 100 μV/K in size, so the carriers' own conduction of heat would leave a poor thermoelectric."]}, "run_times": {"this_property": ["r²SCAN single point, 2 runs (8 atoms): 9 s (4×4×4 k-mesh) and 19 s (200 k-points) on 4 vCPUs (AMD EPYC).", "r²SCAN single point with band energies, 2 runs (8 atoms, 5×5×5 k-mesh): 14 s (bands at 3 k-points) and 29 s (bands at 97 k-points) on 4 vCPUs (AMD EPYC).", "r²SCAN+SOC single point with band energies, 7 runs (8 atoms, 5×5×5 k-mesh): from 16 s (bands at 5 k-points) to 78 s (bands at 83 k-points) on 16 vCPUs (AMD EPYC), summing to 3.5 min.", "Gaussian-process model of a hybrid's correction to the bands, 3 runs: 1 to 2 s each on 4 vCPUs (Intel Xeon), summing to 4 s.", "HSE06+SOC single point with band energies, 2 runs (8 atoms, 16 k-points, light settings): 2.8 min (bands at 12 k-points) and 4.7 min (bands at 18 k-points) on 16 vCPUs (AMD EPYC).", "BoltzTraP2, band interpolation and Boltzmann transport (8 atoms, 10 bands, 147 irreducible k-points): 19 s on 4 vCPUs (Intel Xeon).", "BoltzTraP2, band interpolation and search for valleys (8 atoms, 10 bands, 147 irreducible k-points): 17 s on 4 vCPUs (Intel Xeon).", "Together these used 3.0 vCPU-hours."]}}